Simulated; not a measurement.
{"formula": "MnC4H4O4·4H2O", "space_group": "P-1", "property": "orbital make-up of the electronic states", "method": {"name": "r²SCAN+U+rVV10 (U = 1.7 eV on Mn), with Löwdin's projections of the states", "program": "our DFT code", "known_error": "In our tests on eleven compounds of Cr to Ni, VASP's U, which acts on other orbitals than our DFT code's, gave the d states 1 to 9 points more of the valence edge, in one made the lowest empty state another band's, and moved the d states' centre up by up to 0.4 eV and the anion's p down by up to 0.6 in the five where those were compared, while another choice of orbitals often changes a share by 10 to 60% of itself."}, "notes": ["Our DFT code projects the states on free atoms' orbitals, made orthogonal by Löwdin's method, and our own script averages over energy, so counts and shares are approximate.", "A shell's centre is the mean energy of the middle 80% of its filled states, over all its element's atoms, and its marks are the means around their 10% and 90% points. Its count includes its share of the bonds, so a formally empty shell has one too.", "What a shell has below the lowest energy that is counted, as in the 2s bands of N, O and F, is left out, so its count can be short.", "Energies are from the valence-band top, and states are counted down to −12 eV. A shell may have gaps between its marks, so its centre is a mean and needn't be a level. Weight in a distant band can pull a mark far out, and the centre too.", "The U lowers the filled states of the shell that it acts on and raises the empty ones, so these figures depend on its size.", "The shares of the highest filled and the lowest empty state are means over any states that are degenerate with them. Those within 0.3 eV can differ, since a flatter band nearby can outweigh that state.", "The rest of the states lies in shells that aren't named, such as most elements' outer s, or in no orbital, as between the atoms. Most metals' empty p shells aren't projected on, so their neighbours' counts and shares take in part of that weight.", "The remaining notes are on the crystal's structure and ground state.", "In our tests on oxides of divalent Mn or Ni, the gap in r²SCAN with a U was mostly too narrow, by up to 1.8 eV.", "r²SCAN+U+rVV10 can choose the wrong magnetic order, or give one to a crystal that really has none."], "caution": "The crystal's structure or ground state is in some doubt; see the notes after the results.", "values": {"filled_shells": {"Mn 3d": {"electrons_per_atom": 5.1, "centre_eV": -1.89, "lower_mark_eV": -4.9, "upper_mark_eV": -0.2}, "H 1s": {"electrons_per_atom": 0.5, "centre_eV": -6.63, "lower_mark_eV": -8.9, "upper_mark_eV": -3.3}, "C 2p": {"electrons_per_atom": 2.3, "centre_eV": -5.61, "lower_mark_eV": -7.9, "upper_mark_eV": -2.6}, "O 2p": {"electrons_per_atom": 4.9, "centre_eV": -4.43, "lower_mark_eV": -8.3, "upper_mark_eV": -1.6}}, "shares_within_0.3_eV_of_the_valence_band_top_percent": {"Mn 3d": 61, "O 2p": 31, "C 2p": 2, "H 1s": 1, "the rest": 5}, "shares_within_0.3_eV_of_the_conduction_band_bottom_percent": {"C 2p": 49, "O 2p": 28, "H 1s": 11, "Mn 3d": 4, "the rest": 7}, "shares_of_the_highest_filled_state_percent": {"Mn 3d": 57, "O 2p": 35, "C 2p": 3, "H 1s": 1, "the rest": 4}, "shares_of_the_lowest_empty_state_percent": {"C 2p": 50, "O 2p": 26, "H 1s": 12, "Mn 3d": 6, "the rest": 6}, "other_spins_edge_below_the_valence_band_top_eV": 1.36, "other_spins_edge_above_the_conduction_band_bottom_eV": 0.08, "top_and_bottom_have_opposite_spins": true}, "structure": {"cell": {"a": 5.212, "b": 5.298, "c": 7.781, "alpha": 84.19, "beta": 76.22, "gamma": 78.66}, "sites": [["Mn", "1a", 0, 0, 0], ["H", "2i", 0.1312, 0.3205, 0.3484], ["H", "2i", 0.1525, 0.4389, 0.6504], ["H", "2i", 0.2019, 0.4496, 0.058], ["H", "2i", 0.2725, 0.8396, 0.6414], ["H", "2i", 0.4299, 0.259, 0.9465], ["H", "2i", 0.442, 0.9974, 0.7102], ["C", "2i", 0.0309, 0.5083, 0.4002], ["C", "2i", 0.2109, 0.6978, 0.3154], ["O", "2i", 0.2351, 0.2872, -0.0006], ["O", "2i", 0.2515, 0.7276, 0.1452], ["O", "2i", 0.3006, 0.8919, 0.7518], ["O", "2i", 0.3162, 0.8138, 0.4039]], "relaxed_in": "r²SCAN+U+rVV10 (U = 1.7 eV on Mn)", "starting_structure": "a measured one from the Crystallography Open Database"}, "ground_state": {"method": "r²SCAN+U+rVV10", "program": "our DFT code", "energy_above_hull_meV_per_atom": 51, "magnetic_order": "ferromagnetic", "kind_of_order_is_decided_in_this_method": false}, "notes_on_the_results": {"notes": ["The remaining notes are on the crystal's structure and ground state.", "Its volume ends 5% smaller than in the measured structure from which it began. The calculation leaves out thermal and zero-point expansion.", "The magnetic order is undecided, since the lowest states are too close to rank with confidence."]}, "run_times": {"this_property": ["Our DFT code, r²SCAN+U+rVV10 single point with density of states (25 atoms, 100 k-points, 968-point k-mesh for the density of states, spin-polarised): 91 s on 16 vCPUs (AMD EPYC)."]}}